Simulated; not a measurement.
{"material": "amorphous Ge₁₅Te₈₅", "nominal_atomic_percent": {"Ge": 15.0, "Te": 85.0}, "how_its_cells_were_made": "A learned potential (a NEP) cooled 6 melts of about 100 atoms (starting temperature 1200 K) at 0.7 K/ps, under 0.3 GPa, and another, PET-MAD, annealed them. VASP, in r²SCAN+rVV10 without spin, then relaxed each glass's atoms and volume at 0 K. The melts were cooled under a load, which was chosen to bring six trial glasses near their measured densities. So fast a quench leaves more disorder than a real glass has, and the composition may really crystallise or unmix.", "cell": "Number 5 of 6. One cell's values scatter about the glass's.", "atoms_in_the_cell": {"Ge": 15, "Te": 85}, "structure": {"method": "A learned potential's quench, last relaxed in r²SCAN+rVV10 by our DFT code.", "cubic_cell_side_angstrom": 15.326, "positions_angstrom": {"Ge": [[0.34, 15.12, 1.64], [12.98, 7.13, 10.87], [6.93, 11.87, 8.71], [13.84, 2.68, 7.35], [15.21, 3.2, 2.91], [13.9, 0.1, 11.35], [10.07, 10.86, 0.81], [12.73, 9.91, 13.24], [14.07, 7.18, 2.18], [14.17, 14.98, 4.76], [15.29, 5.99, 13.29], [2.98, 14.8, 13.99], [11.41, 3.66, 2.43], [2.57, 3.58, 10.91], [8.44, 4.87, 3.66]], "Te": [[9.06, 9.84, 2.99], [4.86, 13.96, 8.09], [9.17, 6.24, 5.73], [11.32, 3.4, 10.24], [14.76, 9.55, 1.2], [5.62, 12.46, 3.01], [12.55, 13.16, 8.26], [11.51, 2.43, 6.03], [0.34, 1.67, 5.69], [7.86, 0.14, 9.94], [7.42, 1.21, 13.95], [6.12, 9.88, 11.54], [1.8, 1.94, 1.44], [8.97, 13.67, 8.07], [0.26, 7.2, 4.34], [4.23, 6.3, 12.79], [9.29, 2.96, 8.42], [10.05, 10.2, 6.93], [9.8, 5.89, 1.54], [2.4, 4.18, 7.29], [9.18, 6.59, 11.77], [11.12, 8.74, 14.94], [0.41, 13.77, 14.78], [3.14, 2.02, 8.91], [15.25, 13.49, 7.77], [11.73, 7.59, 3.21], [8.53, 12.54, 4.46], [3.57, 0.75, 4.79], [15.06, 4.95, 8.02], [13.83, 10.0, 5.09], [11.65, 12.86, 1.51], [0.09, 1.33, 13.22], [7.99, 11.74, 14.83], [3.54, 5.88, 10.1], [9.55, 14.48, 2.25], [9.37, 13.02, 12.75], [14.95, 0.95, 9.11], [5.86, 0.06, 3.28], [5.49, 8.89, 0.47], [2.76, 8.72, 1.09], [3.43, 12.59, 10.06], [5.99, 3.94, 7.03], [11.3, 0.57, 11.73], [8.2, 9.02, 13.16], [0.59, 13.34, 3.6], [6.25, 3.02, 1.09], [8.37, 3.72, 12.87], [12.11, 9.59, 10.77], [7.48, 14.87, 5.79], [3.29, 12.34, 1.44], [12.55, 5.91, 13.1], [0.22, 7.47, 10.91], [3.74, 3.1, 13.16], [4.27, 12.45, 14.18], [6.79, 3.98, 9.69], [14.04, 12.8, 11.19], [9.97, 1.59, 0.53], [13.28, 0.65, 2.41], [11.97, 13.78, 5.53], [6.77, 13.4, 11.55], [7.29, 5.17, 15.03], [12.36, 8.54, 6.98], [6.01, 9.29, 3.25], [12.19, 1.18, 14.34], [8.92, 9.68, 9.38], [2.14, 14.7, 11.35], [4.02, 10.13, 6.77], [6.39, 6.6, 6.34], [3.84, 9.05, 12.86], [5.23, 0.84, 12.2], [7.74, 6.84, 9.34], [15.27, 3.65, 11.52], [15.19, 9.06, 13.77], [12.01, 5.85, 8.79], [2.38, 5.97, 0.84], [13.92, 4.87, 0.93], [6.73, 10.44, 6.28], [3.06, 13.64, 5.89], [5.9, 5.03, 3.13], [12.5, 12.53, 13.57], [0.5, 10.83, 6.8], [3.3, 9.05, 4.26], [9.18, 2.4, 3.9], [12.0, 5.08, 4.83], [1.94, 5.11, 3.49]]}}, "density": {"method": "The volume that VASP's r²SCAN+rVV10 gave after the learned potential's quench.", "known_error": "It was about 4% under the measured density in 32 chalcogenide glasses and films.", "g_per_cm3": 5.51}, "thermal_conductivity": {"method": "Calculated by the harmonic theory of Allen and Feldman, in r²SCAN+rVV10 without spin, by our plane-wave PAW DFT code. That relaxed the cell's atoms again at its volume, to 0.003 eV/Å, and found its force constants by perturbation theory, at 300 eV and Γ. They were interpolated to 4×4×4 wavevectors. The long-ranged forces of the Born charges are left out in this cell, where the filled and empty levels at that k-point, which may be a defect's, lie within 0.5 eV, and the levels there are smeared by 0.05 eV. A mode's diffusivity sums its couplings to the others by the heat flux, and we gave that sum's delta function a Gaussian's standard deviation of 0.26 meV, which is four spacings of the lower half of the modes. The modes have Bose–Einstein statistics, and the structure is frozen at every temperature. Anharmonicity, the long free paths of sound waves, any electrons' heat and a film's interfaces are left out.", "known_error": "It usually reads low, and it failed its check on changes. For about 35 chalcogenide glasses and films at room temperature, it gave a median of about 0.75 of the measured value, and 0.6 to 1.15 for eight in ten. Most bulk selenides read about 0.7, as did Ge₂Sb₂Te₅, the best-measured film, while one laboratory's films and two Te-rich glasses mostly read high. It followed the changes among bulk Ge–Ga–Se glasses, but among like tellurides it did worse than assuming none. Other temperatures are unchecked, and many such glasses soften or crystallise below 600 K.", "at_300_k_w_per_m_k": 0.13, "along_x_y_and_z_at_300_k_w_per_m_k": [0.127, 0.123, 0.139], "by_temperature_w_per_m_k": {"100 K": 0.123, "150 K": 0.127, "200 K": 0.129, "250 K": 0.129, "300 K": 0.13, "400 K": 0.13, "500 K": 0.13, "600 K": 0.13}}, "run_times": ["r²SCAN+rVV10 relaxation, perturbation theory and Allen–Feldman sums in our DFT code (100 atoms): 3,551 s on 16 vCPUs (AMD EPYC)."]}